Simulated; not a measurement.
{"formula": "Tl2DyBiS4", "space_group": "P2/m", "property": "refractive index and optical absorption", "method": {"name": "r²SCAN+rVV10 by independent particles, moved to HSE06's gap, without excitons, local fields, phonons or spin–orbit coupling", "program": "Our DFT code (and our DFT code for the ground state's spin–orbit coupling)", "known_error": "In our test on PbTe, whose gap spin–orbit coupling nearly closes, this method falsely made it a solar cell of 28% efficiency."}, "notes": ["The remaining notes are on the crystal's structure and ground state.", "Dy is calculated as trivalent, with its 4f electrons held in the core, so their moment and levels are left out. Its PAW file is pslibrary's, regenerated with an added f projector that was set by agreement with VASP.", "The ground state's two gaps alone don't show whether spin–orbit coupling has inverted the bands.", "Without spin–orbit coupling, the gap in r²SCAN+rVV10 of a compound of Pb, Bi or Po can be far wider than the real one, as it is in PbTe and Bi₂Te₃.", "With spin–orbit coupling a gap in r²SCAN+rVV10 is usually too narrow, unless the bands are inverted, so it needn't be nearer the real one than the gap without."], "caution": "Some of these results are doubtful; see the notes after them.", "values": {"refractive_index_at_long_wavelengths": 3.04, "electronic_permittivity": 9.26, "refractive_index_at_589_nm": 3.59, "refractive_index_at_589_nm_by_polarisation": {"at 14° from a": 3.48, "along b": 3.58, "at 31° from c": 3.71}, "birefringence_at_long_wavelengths": 0.083, "birefringence_at_589_nm": 0.225, "abbe_number": null, "onset_of_direct_absorption_at_1_per_μm_eV": 1.93, "onset_above_band_gap_eV": 0.64, "onset_of_direct_absorption_at_10_per_μm_eV": 2.65, "direct_absorption_at_589_nm_per_μm": 2.7, "efficiency_of_an_ideal_solar_cell_0.5_μm_thick_by_direct_absorption_percent": 15.4}, "structure": {"cell": {"a": 7.027, "b": 4.032, "c": 7.758, "beta": 107.37}, "sites": [["Tl", "1a", 0, 0, 0], ["Tl", "1e", 0.5, 0.5, 0], ["Dy", "1f", 0, 0.5, 0.5], ["Bi", "1g", 0.5, 0, 0.5], ["S", "2m", 0.227, 0, 0.7025], ["S", "2n", 0.2561, 0.5, 0.2922]], "relaxed_in": "r²SCAN+rVV10", "starting_structure": "a calculated one from the Alexandria database"}, "ground_state": {"method": "r²SCAN+rVV10", "program": "Our DFT code, and our DFT code for spin–orbit coupling", "energy_above_hull_meV_per_atom": 0, "magnetic_order_without_4f_moments": "none"}, "notes_on_the_results": {"notes": ["Spin–orbit coupling takes much of r²SCAN+rVV10's gap, so this spectrum, which lacks it, may be far from the real one.", "Every transition is moved up by 0.25 eV, which makes the least direct gap 1.74 eV, as in HSE06. The band gap in HSE06 is 1.29 eV, and without phonons nothing is absorbed between the two.", "The transition across r²SCAN+rVV10's least direct gap, at Γ, is allowed: its Kane energy 2|p|²/m is 1.17 eV, as a mean over polarisations.", "Some polarisation reaches 1 per μm at 1.80 eV, and at 2.09 eV all of them do, a spread of 0.29 eV. The first polarisation lies nearly perpendicular to the bc plane and the last at 17° from c, 77° apart.", "Up to 9 eV, the mean ε₂, smoothed by 0.1 eV, has a peak of 16 at 4.0 eV.", "Light of 589 nm lies above the direct gap, so the index there is the real part of a complex one, which we haven't tested and which can change fast with the wavelength. The mean index rises by 0.3267 from 656 to 486 nm, for an Abbe number of 7.9, which doesn't count, since the crystal absorbs at or near those wavelengths.", "The mean indices, the absorption, its onsets and the efficiency are from n and k averaged over the three principal polarisations, whose permittivities are the eigenvalues of the complex tensor. The electronic permittivity is the mean of those eigenvalues in the static limit, and so needn't be the mean index squared. At 589 nm the three polarisations have indices of 3.49, 3.58 and 3.70, and coefficients 4πk/λ of 2.0, 3.8 and 2.3 per μm. The onsets that are given for single polarisations are for linear ones, which needn't be these. Where the polarisations differ much, a real film or powder can be far from their mean, depending on its grains' size and orientation.", "Sunlight (AM1.5G) offers 36.1 mA/cm² above the band gap of 1.29 eV, of which a film 500 nm thick on a mirror, with no reflection at its front, absorbs 17.2 by direct transitions. With only the radiative loss of a perfect absorber with that gap, a film's efficiency would be 15.4%. With so indirect a gap a real film also absorbs with a phonon's help, as silicon does, and could be far more efficient.", "With Tl and Bi, spin–orbit coupling could lower the edge by anything from almost nothing to about 1.2 eV, and no value from this spectrum is corrected for that. If p, d or f levels of Tl and Bi form a band edge, spin–orbit coupling mixes them, which can shrink the spread between polarisations. The 4f electrons of Dy are held in the core, so every transition from or to them is missing, and the real crystal can absorb light below these onsets.", "Spin–orbit coupling, which is left out, may take much of so narrow a gap or invert it, which would make this spectrum's edge false.", "The onsets share the error of HSE06's gap. We have no test on a narrow gap among heavy atoms with 4f electrons in the core, and in our tests on 56 compounds of Tl, Pb or Bi, HSE06 without spin–orbit coupling missed the measured gap by 0.5 eV on average, and was usually too wide.", "The remaining notes are on the crystal's structure and ground state.", "The earlier builds can't add it with PAW files that hold 4f electrons in the core. The two runs' gaps are 0.52 eV with the coupling and 0.96 eV without it. The gap with the coupling is given as it stands, so its difference from the ground state's own gap includes the change of PAW data."]}, "run_times": {"this_property": ["Our DFT code, HSE06 single point with band energies (8 atoms, 72 k-points, bands at 3 k-points): 1.7 min on 16 vCPUs (Intel Xeon).", "Our DFT code, r²SCAN+rVV10 single point with independent-particle optics (8 atoms, 80 k-points, 82 bands, k·p interpolation between the k-points): 66 s on 4 vCPUs (Intel Xeon).", "Our DFT code, r²SCAN+rVV10 single point with independent-particle optics (8 atoms, 80 k-points, 1 k-point for the optics, 18 empty bands): 31 s on 4 vCPUs (Intel Xeon).", "Together these used 33 vCPU-minutes."]}}